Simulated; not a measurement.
{"formula": "HgCdTe2", "space_group": "I-42d", "property": "infrared spectrum", "method": {"name": "r²SCAN+rVV10, from the harmonic vibrations at Γ and the Born charges, with the response to a field in r²SCAN", "program": "dft", "known_error": "In our tests of r²SCAN on 200 measured infrared and Raman lines of 41 crystals, half of the frequencies were within 1.6% and nine in ten within 7%, soft ones worst, but no intensity was compared with a measurement."}, "notes": ["By symmetry, the optical modes are A1 + 3B1, seen in Raman spectra alone; 3B2 + 6E, seen in both Raman and infrared spectra; and 2A2, seen in neither.", "Only a few kinds of bond are examined in naming a mode's motion, so it may also stretch others.", "The lines are at their harmonic, transverse frequencies. Stability away from Γ wasn't calculated. Intensities are areas, averaged over directions and for a mole of the formula as it's written. A relative one has the largest as 100, and is null where symmetry forbids the line. Brackets give the direction of the field that is absorbed. Only the main shares of the kinetic energy are given.", "The remaining notes are on the crystal's structure and ground state.", "The ground state's two gaps alone don't show whether spin–orbit coupling has inverted the bands.", "With spin–orbit coupling a gap in r²SCAN+rVV10 is usually too narrow, unless the bands are inverted, so it needn't be nearer the real one than the gap without."], "caution": "Some of these results are doubtful; see the notes after them.", "values": {"infrared_active_lines": 9, "strongest_line_cm-1": 124, "its_intensity_km_per_mol": 241, "total_intensity_km_per_mol": 561, "highest_polar_longitudinal_frequency_cm-1": 160, "lines": [{"frequency_cm-1": 18, "symmetry": "E (⊥ c)", "relative_intensity": 0, "raman_active": true, "kinetic_energy": "Hg 63%, Te 25%"}, {"frequency_cm-1": 29, "symmetry": "B2 (∥ c)", "relative_intensity": 2, "raman_active": true, "kinetic_energy": "Hg 40%, Cd 33%, Te 27%"}, {"frequency_cm-1": 30, "symmetry": "B1", "relative_intensity": null, "raman_active": true, "kinetic_energy": "Hg 54%, Cd 23%, Te 23%"}, {"frequency_cm-1": 39, "symmetry": "E (⊥ c)", "relative_intensity": 2, "raman_active": true, "kinetic_energy": "Cd 44%, Te 33%, Hg 23%"}, {"frequency_cm-1": 96, "symmetry": "E (⊥ c)", "relative_intensity": 16, "raman_active": true, "kinetic_energy": "Hg 54%, Cd 30%, Te 15%", "motion": "stretches Hg–Te"}, {"frequency_cm-1": 108, "symmetry": "B1", "relative_intensity": null, "raman_active": true, "kinetic_energy": "Cd 45%, Hg 43%"}, {"frequency_cm-1": 122, "symmetry": "B2 (∥ c)", "relative_intensity": 64, "raman_active": true, "kinetic_energy": "Te 63%, Hg 22%, Cd 15%", "motion": "stretches Hg–Te"}, {"frequency_cm-1": 122, "symmetry": "A2", "relative_intensity": null, "raman_active": false, "kinetic_energy": "Te 100%"}, {"frequency_cm-1": 122, "symmetry": "A1", "relative_intensity": null, "raman_active": true, "kinetic_energy": "Te 100%"}, {"frequency_cm-1": 124, "symmetry": "E (⊥ c)", "relative_intensity": 100, "raman_active": true, "kinetic_energy": "Te 59%, Cd 24%, Hg 17%", "motion": "stretches Hg–Te"}, {"frequency_cm-1": 130, "symmetry": "A2", "relative_intensity": null, "raman_active": false, "kinetic_energy": "Te 100%"}, {"frequency_cm-1": 140, "symmetry": "E (⊥ c)", "relative_intensity": 27, "raman_active": true, "kinetic_energy": "Te 62%, Cd 31%", "motion": "stretches Cd–Te and Hg–Te"}, {"frequency_cm-1": 149, "symmetry": "E (⊥ c)", "relative_intensity": 10, "raman_active": true, "kinetic_energy": "Te 61%, Cd 39%", "motion": "stretches Cd–Te"}, {"frequency_cm-1": 152, "symmetry": "B1", "relative_intensity": null, "raman_active": true, "kinetic_energy": "Te 66%, Cd 32%", "motion": "stretches Cd–Te"}, {"frequency_cm-1": 153, "symmetry": "B2 (∥ c)", "relative_intensity": 12, "raman_active": true, "kinetic_energy": "Te 66%, Cd 32%", "motion": "stretches Cd–Te"}]}, "structure": {"cell": {"a": 6.517, "c": 13.057}, "sites": [["Hg", "4a", 0, 0, 0], ["Cd", "4b", 0, 0, 0.5], ["Te", "8d", 0.251, 0.25, 0.125]], "relaxed_in": "r²SCAN+rVV10", "starting_structure": "a calculated one from the Open Quantum Materials Database"}, "ground_state": {"method": "r²SCAN+rVV10", "program": "dft", "energy_above_hull_meV_per_atom": 5, "magnetic_order": "none"}, "notes_on_the_results": {"notes": ["The Born charges, as means over directions and each element's atoms, are 2.85 for Hg, 2.30 for Cd and −2.57 for Te.", "The lowest vibration at Γ, at 18 cm⁻¹, is too near zero to tell whether the crystal would distort.", "Spin–orbit coupling more than halves the gap in r²SCAN+rVV10, so these values, which leave it out, may be far off.", "The remaining notes are on the crystal's structure and ground state.", "In r²SCAN+rVV10, a gap as narrow as this crystal's is often half the real one, or less."]}, "run_times": {"this_property": ["r²SCAN+rVV10 finite-difference Γ-point phonons with their ground state (8 atoms, 147 k-points): 69 s on 16 vCPUs (AMD EPYC).", "r²SCAN DFPT permittivity and Born charges with their ground state (8 atoms, 147 k-points, further k-points of its own for the field's response): 61 s on 16 vCPUs (AMD EPYC).", "Together these used 35 vCPU-minutes."]}}